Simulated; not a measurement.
{"formula": "Ag2CdSiS4", "space_group": "Pmn2_1", "property": "spontaneous polarisation and its reversal", "method": {"name": "r²SCAN, by the Berry phase along a path from a relaxed non-polar structure, at 0 K", "program": "The DFT code, with our own scripts for that structure, the path, the branch and the barrier", "known_error": "No measurement tests this route's polarisation, but those of 22 ferroelectric phases were typically 28% from the measured ones in our tests."}, "notes": ["The polarisation by this route is the change from the reference, a non-polar structure halfway to the reversed crystal, on the one branch that the Berry phase follows over 11 points of a path from there to the crystal, which are interpolated and not relaxed. It is the charge that this route carries, and one that moves other atoms, or turns whole molecules, can give another size or the opposite sign.", "The reference was relaxed with its symmetry held, and is given with its own axes, origin and order of sites.", "The shifts of the crystal's sites run from the reference to the crystal, and are measured from the mean of the S atoms.", "The reference is the top of the path. Another route could be easier.", "The ideal field comes from the path's steepest slope of the energy against the polarisation, with the whole crystal turning over at once. Real crystals switch at far lower fields, by moving the walls between domains, if they don't break down first.", "The remaining notes are on the crystal's structure and ground state.", "r²SCAN puts Cu's and Ag's filled d levels too high, so such a compound's gap is typically 0.6 to 1.1 eV too narrow, and can close."], "caution": "Some of these results are doubtful; see the notes after them.", "values": {"spontaneous_polarisation_μC_per_cm2": null, "switching_barrier_upper_bound_meV_per_atom": 231, "polar_well_depth_upper_bound_meV_per_atom": 231, "ideal_switching_field_upper_bound_MV_per_cm": 56.0, "polarisation_by_this_route_μC_per_cm2": 60.8, "its_components_along_the_axes_μC_per_cm2": {"c": 60.8}, "quanta_between_branches_μC_per_cm2": {"c": 29.7}, "shifts_along_the_polarisation_Å": {"Ag": 0.94, "Cd": 0.81, "Si": 0.83, "S1": 0.06, "S2": -0.35, "S3": 0.14}, "reference_band_gap_eV": 0.43, "reference_energy_above_the_crystal_meV_per_atom": 231, "reference_structure": {"space_group": "Pmmn", "origin_choice": 2, "cell": {"a": 5.591, "b": 7.608, "c": 7.946}, "sites": [["Ag", "4e", 0.25, 0.5443, 0.1511], ["Cd", "2a", 0.25, 0.25, 0.6145], ["Si", "2b", 0.25, 0.75, 0.6914], ["S", "2a", 0.25, 0.25, 0.3063], ["S", "2b", 0.25, 0.75, 0.427], ["S", "4e", 0.25, 0.5107, 0.8304]]}}, "structure": {"cell": {"a": 7.648, "b": 7.045, "c": 6.606}, "sites": [["Ag", "4b", 0.2397, 0.173, 0], ["Cd", "2a", 0, 0.3633, 0.4814], ["Si", "2a", 0, 0.6766, 0.9834], ["S", "2a", 0, 0.3945, 0.8679], ["S", "2a", 0, 0.6815, 0.3057], ["S", "4b", 0.2263, 0.8279, 0.88]], "relaxed_in": "r²SCAN", "starting_structure": "a calculated one from the Materials Cloud three-dimensional crystals database, as copied in the data set Massive Atomic Diversity"}, "ground_state": {"method": "r²SCAN", "program": "dft", "energy_above_hull_meV_per_atom": 0, "magnetic_order": "none"}, "notes_on_the_results": {"notes": ["The polarisation is given as this route's and not as the crystal's, since the route breaks covalent bonds of S and Si, and so doesn't show that a field could reverse the crystal.", "The path has a gap at every point that was calculated."]}, "run_times": {"this_property": ["r²SCAN relaxation, 2 runs (16 atoms): 40 s (54 k-points, 5 steps) and 77 s (36 k-points, 22 steps) on 16 vCPUs.", "r²SCAN single point (16 atoms, 120 k-points): 16 s on 4 vCPUs (AMD EPYC).", "r²SCAN single point with band energies (16 atoms, 72 k-points, bands at 103 k-points): 25 s on 16 vCPUs (AMD EPYC).", "r²SCAN single point with band energies, 2 runs (16 atoms, 72 k-points): 13 s (bands at 7 k-points) and 28 s (bands at 17 k-points) on 4 vCPUs (AMD EPYC).", "r²SCAN single point with Berry-phase polarisation, 13 runs (16 atoms, 120 k-points): 54 s to 3.5 min each on 4 vCPUs, summing to 23 min.", "Together these used 2.2 vCPU-hours."]}}